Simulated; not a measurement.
{"formula": "RhAs2", "space_group": "P2_1/c", "property": "point defect", "of": {"defect": "Si on As's site", "site": ["As", "4e", 0.1614, 0.1291, 0.8182]}, "method": {"name": "r²SCAN supercell at one k-point, searched from several starting structures in PBEsol, corrected for its size, and set against HSE06's band edges", "program": "VASP 6.6.1, with our DFT code for the band edges and the permittivity, and pydefect 0.10.1 for the correction", "known_error": "Twenty-four acceptors' levels were 0.26 eV from measured ones on average, and mostly too deep; formation energies were 0.5 eV off for Schottky and Frenkel pairs, nearly all in halides, and a like calculation of neutral oxygen vacancies was 0.8 eV off."}, "notes": ["This method can miss carriers that trap themselves on low-spin Co in its oxides, so it may miss one on Rh here, and a shallow level may in truth be deep.", "Only the nearest neighbours are listed, so longer bonds may be left out."], "caution": "The crystal's structure or ground state is in some doubt; see the notes after the results.", "structure": {"cell": {"a": 6.092, "b": 6.106, "c": 6.178, "beta": 114.17}, "sites": [["Rh", "4e", 0.2278, 0.0009, 0.2114], ["As", "4e", 0.1614, 0.1291, 0.8182], ["As", "4e", 0.3434, 0.6274, 0.1311]], "relaxed_in": "r²SCAN", "starting_structure": "a calculated one from the Materials Project"}, "values": {"host_band_gap_eV": 0.72, "stable_charges": [0, -1], "transition_levels": [{"charges": "0/-1", "above_valence_band_eV": 0.01, "below_conduction_band_eV": 0.72, "kind": "shallow acceptor"}], "formation_energy_with_fermi_level_at_valence_band_top_eV": {"0": 0.92, "-1": 0.93}, "formation_energy_with_fermi_level_in_mid_gap_eV": 0.57, "growth_for_these_energies": {"favours_the_defect": "most", "chemical_potentials_from_elements_at_0_K_eV": {"Si": -0.53, "As": -0.27}, "in_equilibrium_with": ["solid RhAs₃ from the Materials Project", "solid RhSi from the Materials Project"]}}, "ground_state": {"method": "r²SCAN", "program": "our DFT code", "energy_above_hull_meV_per_atom": 0, "magnetic_order": "none"}, "notes_on_the_results": {"notes": ["Charges from +1 to −1 were calculated, in a supercell of 72 atoms whose images lie 11.3 Å apart. There, at one mean-value k-point, away from Γ, VASP relaxed seven defect structures with PBEsol, and then, with r²SCAN, the best at each charge that the defect held. A relaxation stops, often at its first step in the second functional, once it is predicted to gain under 4 meV more in the first or 8 meV in the second, and that gain is counted. One that runs out of steps may have up to 50 meV left. The size correction (after Kumagai and Oba) uses a static permittivity of 28 to 30 by axis, from our DFT code's perturbation theory with r²SCAN. That functional gives this crystal a direct gap of only 0.54 eV, so the permittivity is a rough one, from a coarse k-mesh that avoids the points of high symmetry. Of two sites it is on the one that is lowest at a charge of −1, by 0.14 eV in PBEsol. Its other charges were started only there, and on another site its levels may differ.", "Aligned by the mean electrostatic potential, HSE06's valence-band top lies 0.19 eV below r²SCAN's, and its conduction-band bottom 0.11 eV above r²SCAN's, whose gap is 0.43 eV with the supercell's settings. Unless it is said below, a deep level stays put while those edges move, so its depth changes by that edge's shift.", "The level (0/−1) is shallow: no deeper state of its hole was found by a search that began in PBEsol, and a hydrogen-like model with a calculated band mass of 0.48 free-electron masses binds it by under 0.01 eV.", "At a charge of −1, it has 3 Rh at 2.38 to 2.42 Å and 1 As at 2.42 Å, where As had 3 Rh at 2.43 Å and 1 As at 2.46 Å.", "The remaining notes are on the crystal's structure and ground state.", "An estimate puts this formula's other structure higher. It rests on a stored DFT result in ABINIT's r²SCAN, shifted by a fit to the scale of our DFT code's r²SCAN. Only the shift depends on a structure that a learned potential relaxed.", "In r²SCAN, a gap as narrow as this crystal's is often half the real one, or less."]}, "run_times": {"this_property": ["Our DFT code, r²SCAN single point (12 atoms, 48 k-points): 6 s on 4 vCPUs (AMD EPYC).", "Our DFT code, HSE06 single point with band energies (12 atoms, 72 k-points, bands at 7 k-points): 2.9 min on 16 vCPUs (AMD EPYC).", "Our DFT code, r²SCAN single point with band energies (12 atoms, 96 k-points, bands at 4 k-points): 9 s on 4 vCPUs (AMD EPYC).", "Our DFT code, r²SCAN DFPT permittivity and Born charges with their ground state (12 atoms, 40 k-points): 3.3 min on 16 vCPUs (AMD EPYC).", "Our DFT code, r²SCAN DFPT Γ-point phonons with their ground state (12 atoms, 40 k-points): 11 min on 16 vCPUs (AMD EPYC).", "pydefect, finite-size charge corrections, 6 runs: 3 to 4 s each on 4 vCPUs (AMD EPYC), summing to 19 s.", "Its runs, timed or not, include those on the perfect crystal, and any on an element, but not those behind its hull of competing phases."]}}